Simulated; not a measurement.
{"material": "amorphous As₃₆Ga₂₈S₃₆", "nominal_atomic_percent": {"As": 36.0, "Ga": 28.0, "S": 36.0}, "how_its_cells_were_made": "A learned potential (a NEP) cooled 6 melts of about 100 atoms (starting temperature 1200 K) at 0.7 K/ps, under 0.3 GPa, and another, PET-MAD, annealed them. VASP, in r²SCAN+rVV10 without spin, then relaxed each glass's atoms and volume at 0 K. The melts were cooled under a load, which was chosen to bring six trial glasses near their measured densities. So fast a quench leaves more disorder than a real glass has, and the composition may really crystallise or unmix.", "cell": "Number 3 of 6. One cell's values scatter about the glass's.", "atoms_in_the_cell": {"As": 36, "Ga": 28, "S": 36}, "structure": {"method": "A learned potential's quench, last relaxed in r²SCAN+rVV10 by our DFT code.", "cubic_cell_side_angstrom": 13.331, "positions_angstrom": {"As": [[11.06, 0.73, 5.88], [2.61, 12.07, 6.81], [4.07, 2.17, 7.09], [1.68, 7.99, 1.38], [12.82, 3.46, 1.56], [11.88, 0.98, 12.44], [2.16, 0.85, 8.03], [2.78, 10.09, 1.26], [10.63, 4.33, 2.29], [11.31, 12.3, 11.14], [6.68, 7.04, 12.53], [6.59, 8.85, 10.82], [12.95, 10.67, 12.08], [8.61, 9.42, 2.53], [12.98, 10.75, 8.41], [1.03, 4.66, 3.11], [3.71, 6.6, 1.6], [13.16, 6.81, 3.7], [10.49, 10.21, 5.31], [9.26, 7.14, 3.13], [4.2, 7.11, 12.57], [4.68, 8.74, 2.42], [10.95, 4.39, 4.78], [11.41, 6.63, 1.99], [0.19, 11.83, 6.31], [11.59, 1.03, 8.27], [11.78, 6.46, 5.8], [3.29, 12.89, 4.55], [6.37, 10.49, 12.7], [6.75, 8.76, 1.03], [4.03, 9.64, 12.56], [3.12, 2.02, 4.82], [13.13, 12.89, 9.53], [12.94, 10.03, 4.73], [9.79, 7.82, 5.44], [9.91, 2.91, 6.36]], "Ga": [[6.76, 12.24, 7.96], [2.86, 7.85, 6.35], [8.8, 7.95, 10.44], [3.02, 4.36, 7.36], [9.21, 0.71, 9.0], [1.68, 7.46, 9.41], [7.48, 2.6, 6.06], [6.49, 0.27, 0.99], [10.62, 10.47, 7.81], [12.44, 5.04, 11.03], [2.64, 3.96, 10.83], [10.15, 0.11, 0.67], [11.87, 8.67, 11.05], [12.67, 11.51, 2.7], [3.32, 0.39, 10.14], [12.69, 3.19, 8.61], [12.69, 1.27, 2.67], [9.94, 9.83, 0.55], [4.59, 2.98, 12.96], [5.1, 2.6, 3.42], [5.32, 9.3, 5.69], [5.69, 5.58, 4.98], [0.69, 13.3, 13.01], [7.63, 2.1, 12.34], [5.74, 12.67, 4.36], [9.56, 4.51, 10.5], [13.3, 3.65, 5.0], [3.67, 10.38, 8.55]], "S": [[5.99, 4.59, 3.01], [6.56, 4.0, 12.79], [4.33, 2.42, 10.59], [6.71, 11.17, 5.91], [9.16, 11.7, 12.95], [10.12, 8.03, 12.41], [7.97, 5.9, 9.86], [11.3, 4.96, 9.0], [0.25, 7.03, 11.21], [0.98, 13.04, 2.01], [13.11, 1.36, 4.99], [8.82, 11.71, 8.96], [3.2, 9.49, 4.83], [12.24, 10.05, 0.88], [6.42, 0.25, 12.06], [0.68, 4.23, 7.08], [4.72, 8.5, 7.74], [10.74, 4.72, 12.42], [10.62, 8.45, 9.07], [7.21, 1.18, 7.97], [6.61, 4.54, 6.75], [3.36, 5.75, 5.52], [6.92, 1.33, 4.26], [6.38, 7.73, 4.49], [8.47, 1.61, 1.14], [10.91, 13.07, 2.83], [3.21, 5.64, 9.35], [2.71, 12.91, 12.17], [2.35, 9.52, 10.17], [2.69, 4.21, 13.05], [4.54, 1.5, 1.43], [0.48, 3.17, 10.63], [6.32, 11.82, 2.34], [5.06, 11.92, 9.51], [0.88, 7.82, 7.35], [9.29, 2.18, 10.76]]}}, "density": {"method": "The volume that VASP's r²SCAN+rVV10 gave after the learned potential's quench.", "known_error": "It was about 4% under the measured density in 32 chalcogenide glasses and films.", "g_per_cm3": 4.07}, "thermal_conductivity": {"method": "Calculated by the harmonic theory of Allen and Feldman, in r²SCAN+rVV10 without spin, by our plane-wave PAW DFT code. That relaxed the cell's atoms again at its volume, to 0.003 eV/Å, and found its force constants by perturbation theory, at 420 eV and Γ. They were interpolated to 4×4×4 wavevectors. The long-ranged forces of the Born charges are left out in this cell, where the filled and empty levels at that k-point, which may be a defect's, lie within 0.5 eV, and the levels there are smeared by 0.05 eV. A mode's diffusivity sums its couplings to the others by the heat flux, and we gave that sum's delta function a Gaussian's standard deviation of 0.64 meV, which is four spacings of the lower half of the modes. The modes have Bose–Einstein statistics, and the structure is frozen at every temperature. Anharmonicity, the long free paths of sound waves, any electrons' heat and a film's interfaces are left out.", "known_error": "It usually reads low, and it failed its check on changes. For about 35 chalcogenide glasses and films at room temperature, it gave a median of about 0.75 of the measured value, and 0.6 to 1.15 for eight in ten. Most bulk selenides read about 0.7, as did Ge₂Sb₂Te₅, the best-measured film, while one laboratory's films and two Te-rich glasses mostly read high. It followed the changes among bulk Ge–Ga–Se glasses, but among like tellurides it did worse than assuming none. Other temperatures are unchecked, and many such glasses soften or crystallise below 600 K.", "at_300_k_w_per_m_k": 0.23, "along_x_y_and_z_at_300_k_w_per_m_k": [0.205, 0.266, 0.219], "by_temperature_w_per_m_k": {"100 K": 0.19, "150 K": 0.211, "200 K": 0.222, "250 K": 0.227, "300 K": 0.23, "400 K": 0.234, "500 K": 0.235, "600 K": 0.236}}, "run_times": ["r²SCAN+rVV10 relaxation, perturbation theory and Allen–Feldman sums in our DFT code (100 atoms): 771 s on 16 vCPUs (AMD EPYC)."]}